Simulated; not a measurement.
{"molecule": "SeH(CF3)", "what": "The cross section and rate for the ionisation of hydrido(trifluoromethyl)selenium by electrons, with its polarisability, in the gas", "formula": "CHF3Se", "ligands": {"CF3": "trifluoromethyl"}, "about": "Each species is calculated as one molecule in vacuum, in its lowest form found. Molecules are chosen to fill series, and some have never been made.", "series": ["The ions of MH(CF3), in the gas", "The ions of Se(CF3)X, in the gas", "The ions of SeHX, in the gas", "The ions of SeH₂₋ₙ(CF3)ₙ, in the gas"], "method": {"structure": "The lowest form found of the neutral, a singlet, from starts that the learned potential OrbMol-v2 proposed. It was relaxed in ωB97X-D3(BJ), in PySCF.", "cross_section": "The binary-encounter-Bethe (BEB) model of Kim and Rudd (Phys. Rev. A 50, 3954), a formula with no fitted constant, on the binding and kinetic energies of Hartree–Fock orbitals from PySCF 2.15.1. Those are in def2-TZVP. The level with the largest share (95%) of the orbital that ωB97X-D3(BJ)'s ion lacks is moved to ωB97M-V's vertical ionisation energy, as is any that lies above that, and the others keep Hartree–Fock's energies, which are often too deep. The rates depend strongly on those levels, so they're rougher than the peak. It's the total over all the ions that a collision gives, but leaves out excitation followed by autoionisation. Orbitals of like energies are listed together. Atoms beyond Ne have that basis uncontracted, and SBKJC core potentials, after Huo and Kim (Chem. Phys. Lett. 319, 576). Ionisation from those cores is left out.", "on_G₀W₀'s_levels": "The same sum, on ωB97X-D3(BJ)'s orbitals in that basis, with their binding energies from PySCF's G₀W₀ (density-fitted, by analytic continuation), and with no level moved. Each estimates a band of the photoelectron spectrum, without spin–orbit coupling, though beyond about 20 eV a real band often breaks up into satellites. Levels that DFT puts deeper than 40 eV only keep DFT's energies, and are marked so. A level's make-up is Löwdin's, in the free atoms' orbitals.", "dipole_and_polarisability": "ωB97M-V without its VV10 term, in PySCF, with all electrons in x2c-TZVPPall and diffuse functions. The polarisability is the electronic part alone, from the dipole in small static fields."}, "checks_against_measurements": ["On 13 measured peak cross sections of main-group molecules (etchants, CO2 and halides of Si, Ga, Ge and Sn), BEB on Hartree–Fock's levels is off by a mean of 1.54 Å² (20.6%), and it misses the limits that were set beforehand (20% in values, 50% in their differences, and 85% of those with the right sign). Its mean signed error is -9.8%, and its largest is 3.71 Å². Its differences between related molecules are 38% off, and 10 of the 11 that are clearly not zero have the right sign. On those 13, BEB on G₀W₀'s levels is off by 22.7%, and misses the limits too. On 7 more (alcohols, oxides of nitrogen and C2H2), which are too few to judge, the two are off by 12.5% and 20.6%, or 16.1% and 19.5% with a rough value for SiMe4.", "The rates, and the cross sections away from the peak, aren't checked.", "On 240 measured photoelectron bands up to 20 eV, of 50 small closed-shell molecules with no metal (matched in order), G₀W₀ is off by a mean of 0.24 eV (1.6%) and at most 1.0 eV, which passes the limit of 3% that was set beforehand. On 58 measured first bands of closed shells, many with heavy atoms, G₀W₀ is off by a mean of 0.15 eV (1.3%) and at most 0.5 eV, which passes the limit of 3% that was set beforehand. Radicals' aren't checked.", "On 16 measured polarisabilities (of hydrides, halides, three metallocenes and OsO4), ωB97M-V is off by a mean of 0.31 Å³ (3.6%), which passes the limit of 6% that was set beforehand, as do its trends. It had no case like this one, so this counts as unchecked."], "vertical_ionisation_energy_eV": {"ωB97M-V": 10.19, "PBE0-D3(BJ)": 10.14, "r²SCAN-D4": 10.09, "B2GP-PLYP-D3(BJ)": 10.2, "CCSD(T)": 10.27}, "Hartree–Fock_orbitals_[binding_eV,kinetic_eV,electrons]": [[10.5, 17.7, 2, "moved to the ionisation energy"], [13.5, 34.2, 2], [15.1, 34.7, 2], [18.0, 94.7, 2], [18.4, 90.7, 4], [19.6, 84.8, 4], [21.5, 60.4, 2], [22.7, 75.6, 4], [25.4, 58.7, 2], [28.2, 40.8, 2], [44.8, 105.2, 4], [47.4, 91.4, 2], [313.9, 436.6, 2], [717.0, 1013.4, 6]], "BEB_cross_section_Å²": {"12 eV": 0.316, "15 eV": 0.894, "20 eV": 2.08, "30 eV": 4.44, "50 eV": 6.86, "70 eV": 7.71, "100 eV": 7.91, "200 eV": 6.83, "500 eV": 4.32, "1000 eV": 2.71}, "its_peak": {"eV": 94, "Å²": 7.92}, "BEB_rate_coefficient_for_Maxwellian_electrons_m³_per_s": {"kT = 2 eV": {"value": 1.5e-16, "with_the_methods'_highest_and_lowest_ionisation_energies": [1.5e-16, 1.6e-16]}, "kT = 3 eV": {"value": 1.2e-15, "with_the_methods'_highest_and_lowest_ionisation_energies": [1.2e-15, 1.3e-15]}, "kT = 5 eV": {"value": 8.1e-15, "with_the_methods'_highest_and_lowest_ionisation_energies": [8e-15, 8.3e-15]}, "kT = 10 eV": {"value": 4.5e-14, "with_the_methods'_highest_and_lowest_ionisation_energies": [4.5e-14, 4.6e-14]}}, "on_G₀W₀'s_levels": {"G₀W₀_levels_[binding_eV,kinetic_eV,electrons,make-up]": [[10.2, 19.4, 2, "95% Se 4p"], [12.9, 45.8, 2, "49% Se 4p, 30% F 2p"], [14.3, 37.4, 2, "40% Se 4p, 26% H 1s"], [15.5, 96.7, 2, "100% F 2p"], [16.2, 88.4, 4, "94% F 2p"], [17.2, 85.0, 4, "98% F 2p"], [19.2, 55.2, 2, "54% F 2p"], [20.6, 77.2, 4, "74% F 2p"], [22.9, 71.2, 2, "52% F 2p"], [24.8, 30.2, 2, "48% Se 4s"], [38.6, 105.6, 4, "82% F 2s"], [41.2, 89.6, 2, "68% F 2s, 21% C 2s"], [287.2, 436.0, 2, "100% C 1s", "DFT's"], [675.1, 1012.8, 6, "100% F 1s", "DFT's"]], "BEB_cross_section_Å²": {"12 eV": 0.304, "15 eV": 0.931, "20 eV": 2.42, "30 eV": 5.19, "50 eV": 7.88, "70 eV": 8.79, "100 eV": 8.98, "200 eV": 7.71, "500 eV": 4.86, "1000 eV": 3.04}, "its_peak": {"eV": 92, "Å²": 9.0}, "BEB_rate_coefficient_for_Maxwellian_electrons_m³_per_s": {"kT = 2 eV": 1.6e-16, "kT = 3 eV": 1.3e-15, "kT = 5 eV": 9.1e-15, "kT = 10 eV": 5.2e-14}, "agreement": "Its first level, at 10.18 eV, is within 1% of ωB97M-V's vertical ionisation energy. Its peak is 14% above that on Hartree–Fock's levels, and its rate at kT = 3 eV is 8% above theirs."}, "in_ωB97M-V": {"dipole_moment_D": 1.54, "mean_polarisability_Å³": 6.62}, "atoms_in_ωB97X-D3(BJ)_Å": "Se 0.000 0.000 0.000; H -1.452 -0.100 0.152; F 1.061 0.855 -2.319; C -0.169 0.646 -1.834; F -0.787 -0.232 -2.634; F -0.849 1.796 -1.911", "run_times": ["ωB97X-D3(BJ) relaxations of a neutral species, with its vibrations, and its single points in four functionals and with spin–orbit coupling, and its ions at that structure, its Hartree–Fock orbitals and its dipole in small fields, in PySCF (6 atoms): 298 s on 4 vCPUs (Intel Xeon).", "ωB97X-D3(BJ) single points of a neutral and its cation, with the neutral's Hartree–Fock orbitals and G0W0 levels, in PySCF (6 atoms): 48 s on 4 vCPUs (AMD EPYC)."]}